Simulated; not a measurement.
{"material": "amorphous Nb₀.₉Ga₀.₁O₂.₄ on 4H-SiC", "family": "amorphous insulators on GaN and silicon carbide", "design": {"channel": "4H-SiC", "host": "Nb", "guest": "Ga", "share": 0.1, "nitrogen": 0}, "what": "one periodic stack of amorphous Nb₀.₉Ga₀.₁O₂.₄ and 4H-SiC(0001), with two interfaces", "formula": "Ga3Nb25C120H24O79Si120", "method": "Quenched from the melt with the learned potential PET-MAD, and partly relaxed in r²SCAN with the channel's inner planes held. The barriers use this stack's line-up, HSE06 edges for the channel, and dielectric-dependent PBE0 edges for the vibrating glass. The channel is two mirrored halves, whose backs are capped with hydrogen and face each other across a gap.", "check_against_measurements": {"summary": "Barriers for holes were compared with 18 photoemission values from three groups, mostly of simple oxides on GaN. A change of insulator within one group's values was 0.63 eV off, against 1.03 eV for predicting no change, but among the metal oxides alone it was hardly better than predicting no change. Barriers for electrons failed the same check (1.6 eV off, no better than no change), and oxynitrides, the interface's own dipole and the other properties are unchecked.", "properties": {"barrier for holes": {"bar": "missed, with an error in a change of 0.63 eV, where 0.5 was allowed and predicting no change gives 1.03", "least_change_taken_as_resolved": "0.65 eV"}}, "failed": {"barrier for electrons": "an error in a change of 1.63 eV, against a bar of 0.50 and 1.60 for predicting no change"}}, "caveats": ["The hybrid's gaps of these glasses can miss those of real films by about 2 eV either way. Silica's is 9.9 eV against a measured 8.9 (Afanas'ev and Stesmans, 2000), and MgO's barriers on GaN are 2.3 eV for holes and 0.1 for electrons, against a measured 1.2 and 2.8 (Supardan and colleagues, 2019)."], "caution": "Some of these results are doubtful; see the notes after them.", "quench_ps": 14.1, "barriers_ev": {"electrons": -0.313, "holes": 2.584}, "r2scan_gap_at_one_k_point_ev": 1.001, "largest_force_left_ev_angstrom": 0.102, "structure_from_learned_potential": {"lattice_angstrom": [[9.228, 5.328, 0.0], [-9.228, 5.328, 0.0], [0.0, 0.0, 51.213]], "sites_fractional": [["Si", 0.0007, 0.5026, 0.5355], ["Si", 0.1673, 0.8369, 0.5356], ["Si", 0.9995, 0.0017, 0.5354], ["Si", 0.1691, 0.3397, 0.5354], ["Si", 0.3386, 0.6721, 0.535], ["Si", 0.3335, 0.1675, 0.5351], ["Si", 0.4976, 0.5013, 0.5363], ["Si", 0.6689, 0.8383, 0.534], ["Si", 0.498, 0.001, 0.5335], ["Si", 0.6675, 0.3322, 0.5369], ["Si", 0.8367, 0.6686, 0.5357], ["Si", 0.8402, 0.1731, 0.5351], ["C", 0.1691, 0.6704, 0.5237], ["C", 0.3326, 0.0018, 0.5221], ["C", 0.1668, 0.17, 0.5238], ["C", 0.3347, 0.5034, 0.5227], ["C", 0.5019, 0.8366, 0.5218], ["C", 0.5013, 0.3356, 0.524], ["C", 0.6674, 0.6678, 0.524], ["C", 0.8361, 0.0042, 0.5227], ["C", 0.6689, 0.1675, 0.5233], ["C", 0.8327, 0.5005, 0.5234], ["C", 0.0011, 0.8359, 0.5227], ["C", 0.0035, 0.3379, 0.5222], ["Si", 0.167, 0.6673, 0.4864], ["Si", 0.3328, 0.0001, 0.4857], ["Si", 0.1665, 0.1672, 0.4864], ["Si", 0.3333, 0.5004, 0.486], ["Si", 0.5001, 0.8337, 0.4855], ["Si", 0.5004, 0.334, 0.4866], ["Si", 0.6666, 0.6664, 0.4865], ["Si", 0.834, 0.0009, 0.4859], ["Si", 0.6673, 0.1671, 0.4862], ["Si", 0.8329, 0.4999, 0.4865], ["Si", 0.0002, 0.8337, 0.4861], ["Si", 0.0007, 0.3342, 0.4859], ["C", 0.1667, 0.5, 0.4738], ["C", 0.3333, 0.8333, 0.4738], ["C", 0.1667, 1.0, 0.4738], ["C", 0.3333, 0.3333, 0.4738], ["C", 0.5, 0.6667, 0.4738], ["C", 0.5, 0.1667, 0.4738], ["C", 0.6667, 0.5, 0.4738], ["C", 0.8333, 0.8333, 0.4738], ["C", 0.6667, 1.0, 0.4738], ["C", 0.8333, 0.3333, 0.4738], ["C", 0.0, 0.6667, 0.4738], ["C", 0.0, 0.1667, 0.4738], ["Si", 0.1667, 0.5, 0.4368], ["Si", 0.3333, 0.8333, 0.4368], ["Si", 0.1667, 1.0, 0.4368], ["Si", 0.3333, 0.3333, 0.4368], ["Si", 0.5, 0.6667, 0.4368], ["Si", 0.5, 0.1667, 0.4368], ["Si", 0.6667, 0.5, 0.4368], ["Si", 0.8333, 0.8333, 0.4368], ["Si", 0.6667, 1.0, 0.4368], ["Si", 0.8333, 0.3333, 0.4368], ["Si", 0.0, 0.6667, 0.4368], ["Si", 0.0, 0.1667, 0.4368], ["C", 0.1667, 0.6667, 0.4245], ["C", 0.3333, 0.0, 0.4245], ["C", 0.1667, 0.1667, 0.4245], ["C", 0.3333, 0.5, 0.4245], ["C", 0.5, 0.8333, 0.4245], ["C", 0.5, 0.3333, 0.4245], ["C", 0.6667, 0.6667, 0.4245], ["C", 0.8333, 0.0, 0.4245], ["C", 0.6667, 0.1667, 0.4245], ["C", 0.8333, 0.5, 0.4245], ["C", 0.0, 0.8333, 0.4245], ["C", 0.0, 0.3333, 0.4245], ["Si", 0.1667, 0.6667, 0.3876], ["Si", 0.3333, 0.0, 0.3876], ["Si", 0.1667, 0.1667, 0.3876], ["Si", 0.3333, 0.5, 0.3876], ["Si", 0.5, 0.8333, 0.3876], ["Si", 0.5, 0.3333, 0.3876], ["Si", 0.6667, 0.6667, 0.3876], ["Si", 0.8333, 0.0, 0.3876], ["Si", 0.6667, 0.1667, 0.3876], ["Si", 0.8333, 0.5, 0.3876], ["Si", 0.0, 0.8333, 0.3876], ["Si", 0.0, 0.3333, 0.3876], ["C", 1.0, 0.5, 0.3754], ["C", 0.1667, 0.8333, 0.3754], ["C", 0.0, 0.0, 0.3754], ["C", 0.1667, 0.3333, 0.3754], ["C", 0.3333, 0.6667, 0.3754], ["C", 0.3333, 0.1667, 0.3754], ["C", 0.5, 0.5, 0.3754], ["C", 0.6667, 0.8333, 0.3754], ["C", 0.5, 1.0, 0.3754], ["C", 0.6667, 0.3333, 0.3754], ["C", 0.8333, 0.6667, 0.3754], ["C", 0.8333, 0.1667, 0.3754], ["Si", 1.0, 0.5, 0.3384], ["Si", 0.1667, 0.8333, 0.3384], ["Si", 0.0, 0.0, 0.3384], ["Si", 0.1667, 0.3333, 0.3384], ["Si", 0.3333, 0.6667, 0.3384], ["Si", 0.3333, 0.1667, 0.3384], ["Si", 0.5, 0.5, 0.3384], ["Si", 0.6667, 0.8333, 0.3384], ["Si", 0.5, 1.0, 0.3384], ["Si", 0.6667, 0.3333, 0.3384], ["Si", 0.8333, 0.6667, 0.3384], ["Si", 0.8333, 0.1667, 0.3384], ["C", 0.1667, 0.6667, 0.3261], ["C", 0.3333, 0.0, 0.3261], ["C", 0.1667, 0.1667, 0.3261], ["C", 0.3333, 0.5, 0.3261], ["C", 0.5, 0.8333, 0.3261], ["C", 0.5, 0.3333, 0.3261], ["C", 0.6667, 0.6667, 0.3261], ["C", 0.8333, 0.0, 0.3261], ["C", 0.6667, 0.1667, 0.3261], ["C", 0.8333, 0.5, 0.3261], ["C", 0.0, 0.8333, 0.3261], ["C", 0.0, 0.3333, 0.3261], ["H", 0.1667, 0.6667, 0.3052], ["H", 0.3333, 0.0, 0.3052], ["H", 0.1667, 0.1667, 0.3052], ["H", 0.3333, 0.5, 0.3052], ["H", 0.5, 0.8333, 0.3052], ["H", 0.5, 0.3333, 0.3052], ["H", 0.6667, 0.6667, 0.3052], ["H", 0.8333, 0.0, 0.3052], ["H", 0.6667, 0.1667, 0.3052], ["H", 0.8333, 0.5, 0.3052], ["H", 0.0, 0.8333, 0.3052], ["H", 0.0, 0.3333, 0.3052], ["Si", 0.9978, 0.503, 0.9997], ["Si", 0.166, 0.8367, 0.0003], ["Si", 0.9991, 0.0006, 0.9998], ["Si", 0.162, 0.334, 0.0009], ["Si", 0.3278, 0.6631, 0.9995], ["Si", 0.3316, 0.1665, 0.0008], ["Si", 0.4942, 0.4967, 0.9986], ["Si", 0.6655, 0.8335, 1.0], ["Si", 0.5004, 0.9995, 0.0007], ["Si", 0.6695, 0.3358, 0.9989], ["Si", 0.8308, 0.6713, 0.9996], ["Si", 0.8306, 0.1671, 0.0005], ["C", 0.1647, 0.6687, 0.0121], ["C", 0.3338, 0.0012, 0.0124], ["C", 0.1646, 0.167, 0.0126], ["C", 0.3311, 0.4993, 0.0125], ["C", 0.4973, 0.8306, 0.0119], ["C", 0.5007, 0.3334, 0.0114], ["C", 0.6616, 0.6648, 0.0116], ["C", 0.8325, 0.0004, 0.0123], ["C", 0.6655, 0.1687, 0.0125], ["C", 0.832, 0.5037, 0.0116], ["C", 0.9986, 0.8345, 0.0125], ["C", 0.9963, 0.3349, 0.0124], ["Si", 0.1663, 0.667, 0.049], ["Si", 0.3335, 0.0003, 0.0492], ["Si", 0.1661, 0.1666, 0.0492], ["Si", 0.3334, 0.5002, 0.049], ["Si", 0.4995, 0.8323, 0.0489], ["Si", 0.5005, 0.3335, 0.0487], ["Si", 0.6654, 0.6661, 0.0487], ["Si", 0.8334, 0.0001, 0.0491], ["Si", 0.6665, 0.1674, 0.0491], ["Si", 0.8331, 0.5008, 0.0488], ["Si", 0.9996, 0.8333, 0.0491], ["Si", 0.9993, 0.3337, 0.0491], ["C", 0.1667, 0.5, 0.0614], ["C", 0.3333, 0.8333, 0.0614], ["C", 0.1667, 1.0, 0.0614], ["C", 0.3333, 0.3333, 0.0614], ["C", 0.5, 0.6667, 0.0614], ["C", 0.5, 0.1667, 0.0614], ["C", 0.6667, 0.5, 0.0614], ["C", 0.8333, 0.8333, 0.0614], ["C", 0.6667, 1.0, 0.0614], ["C", 0.8333, 0.3333, 0.0614], ["C", 0.0, 0.6667, 0.0614], ["C", 0.0, 0.1667, 0.0614], ["Si", 0.1667, 0.5, 0.0983], ["Si", 0.3333, 0.8333, 0.0983], ["Si", 0.1667, 1.0, 0.0983], ["Si", 0.3333, 0.3333, 0.0983], ["Si", 0.5, 0.6667, 0.0983], ["Si", 0.5, 0.1667, 0.0983], ["Si", 0.6667, 0.5, 0.0983], ["Si", 0.8333, 0.8333, 0.0983], ["Si", 0.6667, 1.0, 0.0983], ["Si", 0.8333, 0.3333, 0.0983], ["Si", 0.0, 0.6667, 0.0983], ["Si", 0.0, 0.1667, 0.0983], ["C", 0.1667, 0.6667, 0.1106], ["C", 0.3333, 0.0, 0.1106], ["C", 0.1667, 0.1667, 0.1106], ["C", 0.3333, 0.5, 0.1106], ["C", 0.5, 0.8333, 0.1106], ["C", 0.5, 0.3333, 0.1106], ["C", 0.6667, 0.6667, 0.1106], ["C", 0.8333, 0.0, 0.1106], ["C", 0.6667, 0.1667, 0.1106], ["C", 0.8333, 0.5, 0.1106], ["C", 0.0, 0.8333, 0.1106], ["C", 0.0, 0.3333, 0.1106], ["Si", 0.1667, 0.6667, 0.1475], ["Si", 0.3333, 0.0, 0.1475], ["Si", 0.1667, 0.1667, 0.1475], ["Si", 0.3333, 0.5, 0.1475], ["Si", 0.5, 0.8333, 0.1475], ["Si", 0.5, 0.3333, 0.1475], ["Si", 0.6667, 0.6667, 0.1475], ["Si", 0.8333, 0.0, 0.1475], ["Si", 0.6667, 0.1667, 0.1475], ["Si", 0.8333, 0.5, 0.1475], ["Si", 0.0, 0.8333, 0.1475], ["Si", 0.0, 0.3333, 0.1475], ["C", 1.0, 0.5, 0.1597], ["C", 0.1667, 0.8333, 0.1597], ["C", 0.0, 0.0, 0.1597], ["C", 0.1667, 0.3333, 0.1597], ["C", 0.3333, 0.6667, 0.1597], ["C", 0.3333, 0.1667, 0.1597], ["C", 0.5, 0.5, 0.1597], ["C", 0.6667, 0.8333, 0.1597], ["C", 0.5, 1.0, 0.1597], ["C", 0.6667, 0.3333, 0.1597], ["C", 0.8333, 0.6667, 0.1597], ["C", 0.8333, 0.1667, 0.1597], ["Si", 1.0, 0.5, 0.1967], ["Si", 0.1667, 0.8333, 0.1967], ["Si", 0.0, 0.0, 0.1967], ["Si", 0.1667, 0.3333, 0.1967], ["Si", 0.3333, 0.6667, 0.1967], ["Si", 0.3333, 0.1667, 0.1967], ["Si", 0.5, 0.5, 0.1967], ["Si", 0.6667, 0.8333, 0.1967], ["Si", 0.5, 1.0, 0.1967], ["Si", 0.6667, 0.3333, 0.1967], ["Si", 0.8333, 0.6667, 0.1967], ["Si", 0.8333, 0.1667, 0.1967], ["C", 0.1667, 0.6667, 0.209], ["C", 0.3333, 0.0, 0.209], ["C", 0.1667, 0.1667, 0.209], ["C", 0.3333, 0.5, 0.209], ["C", 0.5, 0.8333, 0.209], ["C", 0.5, 0.3333, 0.209], ["C", 0.6667, 0.6667, 0.209], ["C", 0.8333, 0.0, 0.209], ["C", 0.6667, 0.1667, 0.209], ["C", 0.8333, 0.5, 0.209], ["C", 0.0, 0.8333, 0.209], ["C", 0.0, 0.3333, 0.209], ["H", 0.1667, 0.6667, 0.2299], ["H", 0.3333, 0.0, 0.2299], ["H", 0.1667, 0.1667, 0.2299], ["H", 0.3333, 0.5, 0.2299], ["H", 0.5, 0.8333, 0.2299], ["H", 0.5, 0.3333, 0.2299], ["H", 0.6667, 0.6667, 0.2299], ["H", 0.8333, 0.0, 0.2299], ["H", 0.6667, 0.1667, 0.2299], ["H", 0.8333, 0.5, 0.2299], ["H", 0.0, 0.8333, 0.2299], ["H", 0.0, 0.3333, 0.2299], ["O", 0.0007, 0.9924, 0.9677], ["O", 0.4628, 0.2565, 0.8423], ["Nb", 0.9294, 0.3554, 0.6487], ["O", 0.8697, 0.1967, 0.5668], ["O", 0.1818, 0.5185, 0.6049], ["O", 0.0035, 0.668, 0.7662], ["O", 0.175, 0.8627, 0.9685], ["O", 0.7997, 0.9762, 0.9265], ["Nb", 0.1957, 0.9998, 0.9423], ["O", 0.5767, 0.3001, 0.6644], ["O", 0.7366, 0.6639, 0.7464], ["O", 0.6915, 0.3473, 0.9667], ["O", 0.8698, 0.9538, 0.8481], ["O", 0.3525, 0.1604, 0.6994], ["O", 0.5107, 0.8834, 0.9208], ["O", 0.7628, 0.4567, 0.781], ["O", 0.3276, 0.1496, 0.5668], ["O", 0.3027, 0.6449, 0.9679], ["O", 0.8129, 0.1555, 0.9687], ["O", 0.0204, 0.8936, 0.9245], ["O", 0.5154, 0.9954, 0.9691], ["O", 0.2196, 0.1893, 0.6563], ["O", 0.4774, 0.4791, 0.9669], ["Nb", 0.203, 0.3001, 0.8942], ["Nb", 0.7992, 0.5463, 0.7438], ["O", 0.8678, 0.8027, 0.6173], ["O", 0.9444, 0.511, 0.8749], ["O", 0.4058, 0.4375, 0.6845], ["O", 0.9559, 0.3648, 0.9264], ["O", 0.4921, 0.7131, 0.6113], ["Nb", 0.9765, 0.844, 0.5904], ["O", 0.3252, 0.6191, 0.6576], ["O", 0.2105, 0.1422, 0.8748], ["Nb", 0.3286, 0.0212, 0.593], ["O", 0.3031, 0.9233, 0.6611], ["O", 0.371, 0.87, 0.6098], ["O", 0.9906, 0.1751, 0.8914], ["O", 0.9873, 0.9924, 0.5676], ["O", 0.161, 0.9628, 0.6117], ["Ga", 0.3108, 0.3376, 0.9516], ["O", 0.166, 0.8496, 0.5677], ["O", 0.4807, 0.1791, 0.8871], ["O", 0.4133, 0.4158, 0.8843], ["O", 0.1649, 0.9757, 0.8317], ["O", 0.6551, 0.3887, 0.723], ["O", 0.3542, 0.929, 0.868], ["Nb", 0.8486, 0.6321, 0.8932], ["O", 0.3182, 0.1659, 0.9686], ["Nb", 0.8381, 0.8364, 0.9423], ["O", 0.0399, 0.533, 0.8201], ["O", 0.481, 0.1655, 0.6111], ["O", 0.8957, 0.7223, 0.8162], ["O", 0.6642, 0.3186, 0.5681], ["O", 0.7876, 0.2258, 0.6656], ["Ga", 0.6676, 0.2374, 0.5991], ["O", 0.8262, 0.6956, 0.968], ["O", 0.0389, 0.8805, 0.6805], ["O", 0.1896, 0.6633, 0.9191], ["O", 0.7117, 0.5498, 0.863], ["Nb", 0.3125, 0.0763, 0.8554], ["O", 0.4753, 0.5009, 0.5682], ["O", 0.3252, 0.9846, 0.9213], ["O", 0.1587, 0.3372, 0.9692], ["O", 0.9798, 0.7868, 0.8733], ["O", 0.6676, 0.0578, 0.6042], ["Nb", 0.0037, 0.35, 0.5904], ["O", 0.9975, 0.5063, 0.9678], ["Nb", 0.4819, 0.002, 0.898], ["O", 0.1729, 0.4264, 0.8681], ["O", 0.6521, 0.0199, 0.8763], ["Nb", 0.5481, 0.8831, 0.59], ["Nb", 0.2793, 0.4178, 0.6578], ["O", 0.2519, 0.4357, 0.9225], ["Nb", 0.8411, 0.0819, 0.8673], ["O", 0.6863, 0.4113, 0.9045], ["Ga", 0.9728, 0.8591, 0.8412], ["Nb", 0.8007, 0.3856, 0.9343], ["Nb", 0.9135, 0.6658, 0.6812], ["Nb", 0.6657, 0.016, 0.9451], ["O", 0.9989, 0.4956, 0.5669], ["O", 0.2347, 0.1963, 0.925], ["O", 0.6682, 0.858, 0.5657], ["Nb", 0.9287, 0.5942, 0.7974], ["O", 0.1731, 0.3582, 0.5679], ["O", 0.9982, 0.2605, 0.622], ["O", 0.6594, 0.162, 0.9229], ["O", 0.3558, 0.4248, 0.6234], ["O", 0.5625, 0.9143, 0.6562], ["Nb", 0.1552, 0.532, 0.9415], ["Nb", 0.5525, 0.375, 0.8743], ["O", 0.8547, 0.6829, 0.5674], ["O", 0.9418, 0.6201, 0.7143], ["Nb", 0.5379, 0.3634, 0.6919], ["O", 0.0941, 0.3672, 0.6688], ["O", 0.7497, 0.7081, 0.9129], ["Nb", 0.3886, 0.8146, 0.6463], ["O", 0.4774, 0.988, 0.5658], ["O", 0.3672, 0.6874, 0.5666], ["O", 0.7184, 0.5803, 0.6822], ["O", 0.8472, 0.3689, 0.6125], ["Nb", 0.3564, 0.5322, 0.5937], ["O", 0.8835, 0.2445, 0.8461], ["Nb", 0.022, 0.4423, 0.8527], ["O", 0.9607, 0.5532, 0.6597], ["O", 0.6812, 0.8484, 0.9676], ["O", 0.9078, 0.5859, 0.9255], ["Nb", 0.2289, 0.0441, 0.6733]]}, "structure_after_r2scan": {"lattice_angstrom": [[9.228, 5.328, 0.0], [-9.228, 5.328, 0.0], [0.0, 0.0, 51.213]], "sites_fractional": [["Si", 0.9997, 0.5003, 0.5349], ["Si", 0.1665, 0.8345, 0.5351], ["Si", 0.9996, 1.0, 0.5348], ["Si", 0.1685, 0.3371, 0.5351], ["Si", 0.3387, 0.6696, 0.5347], ["Si", 0.3329, 0.1638, 0.5354], ["Si", 0.498, 0.4989, 0.5356], ["Si", 0.6676, 0.8359, 0.534], ["Si", 0.4974, 0.9981, 0.5337], ["Si", 0.667, 0.3295, 0.5371], ["Si", 0.836, 0.6674, 0.5355], ["Si", 0.8401, 0.171, 0.5355], ["C", 0.1684, 0.6677, 0.5237], ["C", 0.3328, 0.9996, 0.5221], ["C", 0.1674, 0.1683, 0.5238], ["C", 0.3343, 0.5009, 0.5225], ["C", 0.5016, 0.8349, 0.5217], ["C", 0.5009, 0.3327, 0.5242], ["C", 0.667, 0.6664, 0.5239], ["C", 0.8353, 0.0023, 0.5229], ["C", 0.6686, 0.1654, 0.5237], ["C", 0.8319, 0.4988, 0.5236], ["C", 0.0005, 0.8341, 0.5225], ["C", 0.0028, 0.3359, 0.5223], ["Si", 0.1669, 0.6668, 0.4863], ["Si", 0.3329, 0.9998, 0.4857], ["Si", 0.1668, 0.167, 0.4863], ["Si", 0.3332, 0.4999, 0.4859], ["Si", 0.5001, 0.8336, 0.4855], ["Si", 0.5003, 0.3332, 0.4867], ["Si", 0.6666, 0.6662, 0.4864], ["Si", 0.8336, 0.0007, 0.486], ["Si", 0.6673, 0.1665, 0.4864], ["Si", 0.8326, 0.4995, 0.4865], ["Si", 0.0001, 0.8334, 0.4859], ["Si", 0.0006, 0.3337, 0.4858], ["C", 0.1667, 0.5, 0.4738], ["C", 0.3333, 0.8333, 0.4738], ["C", 0.1667, 1.0, 0.4738], ["C", 0.3333, 0.3333, 0.4738], ["C", 0.5, 0.6667, 0.4738], ["C", 0.5, 0.1667, 0.4738], ["C", 0.6667, 0.5, 0.4738], ["C", 0.8333, 0.8333, 0.4738], ["C", 0.6667, 1.0, 0.4738], ["C", 0.8333, 0.3333, 0.4738], ["C", 0.0, 0.6667, 0.4738], ["C", 0.0, 0.1667, 0.4738], ["Si", 0.1667, 0.5, 0.4368], ["Si", 0.3333, 0.8333, 0.4368], ["Si", 0.1667, 1.0, 0.4368], ["Si", 0.3333, 0.3333, 0.4368], ["Si", 0.5, 0.6667, 0.4368], ["Si", 0.5, 0.1667, 0.4368], ["Si", 0.6667, 0.5, 0.4368], ["Si", 0.8333, 0.8333, 0.4368], ["Si", 0.6667, 1.0, 0.4368], ["Si", 0.8333, 0.3333, 0.4368], ["Si", 0.0, 0.6667, 0.4368], ["Si", 0.0, 0.1667, 0.4368], ["C", 0.1667, 0.6667, 0.4245], ["C", 0.3333, 0.0, 0.4245], ["C", 0.1667, 0.1667, 0.4245], ["C", 0.3333, 0.5, 0.4245], ["C", 0.5, 0.8333, 0.4245], ["C", 0.5, 0.3333, 0.4245], ["C", 0.6667, 0.6667, 0.4245], ["C", 0.8333, 0.0, 0.4245], ["C", 0.6667, 0.1667, 0.4245], ["C", 0.8333, 0.5, 0.4245], ["C", 0.0, 0.8333, 0.4245], ["C", 0.0, 0.3333, 0.4245], ["Si", 0.1667, 0.6667, 0.3876], ["Si", 0.3333, 0.0, 0.3876], ["Si", 0.1667, 0.1667, 0.3876], ["Si", 0.3333, 0.5, 0.3876], ["Si", 0.5, 0.8333, 0.3876], ["Si", 0.5, 0.3333, 0.3876], ["Si", 0.6667, 0.6667, 0.3876], ["Si", 0.8333, 0.0, 0.3876], ["Si", 0.6667, 0.1667, 0.3876], ["Si", 0.8333, 0.5, 0.3876], ["Si", 0.0, 0.8333, 0.3876], ["Si", 0.0, 0.3333, 0.3876], ["C", 1.0, 0.5, 0.3754], ["C", 0.1667, 0.8333, 0.3754], ["C", 0.0, 0.0, 0.3754], ["C", 0.1667, 0.3333, 0.3754], ["C", 0.3333, 0.6667, 0.3754], ["C", 0.3333, 0.1667, 0.3754], ["C", 0.5, 0.5, 0.3754], ["C", 0.6667, 0.8333, 0.3754], ["C", 0.5, 1.0, 0.3754], ["C", 0.6667, 0.3333, 0.3754], ["C", 0.8333, 0.6667, 0.3754], ["C", 0.8333, 0.1667, 0.3754], ["Si", 1.0, 0.5, 0.3384], ["Si", 0.1667, 0.8333, 0.3384], ["Si", 0.0, 0.0, 0.3384], ["Si", 0.1667, 0.3333, 0.3384], ["Si", 0.3333, 0.6667, 0.3384], ["Si", 0.3333, 0.1667, 0.3384], ["Si", 0.5, 0.5, 0.3384], ["Si", 0.6667, 0.8333, 0.3384], ["Si", 0.5, 1.0, 0.3384], ["Si", 0.6667, 0.3333, 0.3384], ["Si", 0.8333, 0.6667, 0.3384], ["Si", 0.8333, 0.1667, 0.3384], ["C", 0.1667, 0.6667, 0.3261], ["C", 0.3333, 0.0, 0.3261], ["C", 0.1667, 0.1667, 0.3261], ["C", 0.3333, 0.5, 0.3261], ["C", 0.5, 0.8333, 0.3261], ["C", 0.5, 0.3333, 0.3261], ["C", 0.6667, 0.6667, 0.3261], ["C", 0.8333, 0.0, 0.3261], ["C", 0.6667, 0.1667, 0.3261], ["C", 0.8333, 0.5, 0.3261], ["C", 0.0, 0.8333, 0.3261], ["C", 0.0, 0.3333, 0.3261], ["H", 0.1667, 0.6667, 0.3052], ["H", 0.3333, 0.0, 0.3052], ["H", 0.1667, 0.1667, 0.3052], ["H", 0.3333, 0.5, 0.3052], ["H", 0.5, 0.8333, 0.3052], ["H", 0.5, 0.3333, 0.3052], ["H", 0.6667, 0.6667, 0.3052], ["H", 0.8333, 0.0, 0.3052], ["H", 0.6667, 0.1667, 0.3052], ["H", 0.8333, 0.5, 0.3052], ["H", 0.0, 0.8333, 0.3052], ["H", 0.0, 0.3333, 0.3052], ["Si", 0.9978, 0.4994, 0.9998], ["Si", 0.1664, 0.8349, 0.0006], ["Si", 0.9993, 0.9989, 0.9997], ["Si", 0.1636, 0.3324, 0.0008], ["Si", 0.3281, 0.6614, 0.9996], ["Si", 0.332, 0.1646, 0.0014], ["Si", 0.4954, 0.4956, 0.999], ["Si", 0.6677, 0.8329, 0.9999], ["Si", 0.5002, 0.9989, 0.0013], ["Si", 0.6684, 0.3331, 0.9994], ["Si", 0.8319, 0.6687, 0.9999], ["Si", 0.8303, 0.1648, 0.0], ["C", 0.1645, 0.6666, 0.0119], ["C", 0.3338, 0.9993, 0.0128], ["C", 0.1646, 0.1653, 0.0125], ["C", 0.3319, 0.4985, 0.0126], ["C", 0.4985, 0.8295, 0.0115], ["C", 0.5007, 0.3322, 0.0117], ["C", 0.6631, 0.6643, 0.0114], ["C", 0.8331, 0.9994, 0.0121], ["C", 0.6659, 0.1669, 0.0127], ["C", 0.8325, 0.5017, 0.0116], ["C", 0.9989, 0.8329, 0.0124], ["C", 0.9968, 0.3322, 0.0121], ["Si", 0.166, 0.6665, 0.049], ["Si", 0.3336, 0.9999, 0.0495], ["Si", 0.1658, 0.1662, 0.0492], ["Si", 0.3334, 0.4999, 0.0491], ["Si", 0.4997, 0.832, 0.0489], ["Si", 0.5004, 0.3332, 0.0489], ["Si", 0.6655, 0.666, 0.0488], ["Si", 0.8335, 1.0, 0.049], ["Si", 0.6666, 0.167, 0.0493], ["Si", 0.8333, 0.5005, 0.0489], ["Si", 0.9996, 0.8331, 0.0492], ["Si", 0.9992, 0.3329, 0.0491], ["C", 0.1667, 0.5, 0.0614], ["C", 0.3333, 0.8333, 0.0614], ["C", 0.1667, 1.0, 0.0614], ["C", 0.3333, 0.3333, 0.0614], ["C", 0.5, 0.6667, 0.0614], ["C", 0.5, 0.1667, 0.0614], ["C", 0.6667, 0.5, 0.0614], ["C", 0.8333, 0.8333, 0.0614], ["C", 0.6667, 1.0, 0.0614], ["C", 0.8333, 0.3333, 0.0614], ["C", 0.0, 0.6667, 0.0614], ["C", 0.0, 0.1667, 0.0614], ["Si", 0.1667, 0.5, 0.0983], ["Si", 0.3333, 0.8333, 0.0983], ["Si", 0.1667, 1.0, 0.0983], ["Si", 0.3333, 0.3333, 0.0983], ["Si", 0.5, 0.6667, 0.0983], ["Si", 0.5, 0.1667, 0.0983], ["Si", 0.6667, 0.5, 0.0983], ["Si", 0.8333, 0.8333, 0.0983], ["Si", 0.6667, 1.0, 0.0983], ["Si", 0.8333, 0.3333, 0.0983], ["Si", 0.0, 0.6667, 0.0983], ["Si", 0.0, 0.1667, 0.0983], ["C", 0.1667, 0.6667, 0.1106], ["C", 0.3333, 0.0, 0.1106], ["C", 0.1667, 0.1667, 0.1106], ["C", 0.3333, 0.5, 0.1106], ["C", 0.5, 0.8333, 0.1106], ["C", 0.5, 0.3333, 0.1106], ["C", 0.6667, 0.6667, 0.1106], ["C", 0.8333, 0.0, 0.1106], ["C", 0.6667, 0.1667, 0.1106], ["C", 0.8333, 0.5, 0.1106], ["C", 0.0, 0.8333, 0.1106], ["C", 0.0, 0.3333, 0.1106], ["Si", 0.1667, 0.6667, 0.1475], ["Si", 0.3333, 0.0, 0.1475], ["Si", 0.1667, 0.1667, 0.1475], ["Si", 0.3333, 0.5, 0.1475], ["Si", 0.5, 0.8333, 0.1475], ["Si", 0.5, 0.3333, 0.1475], ["Si", 0.6667, 0.6667, 0.1475], ["Si", 0.8333, 0.0, 0.1475], ["Si", 0.6667, 0.1667, 0.1475], ["Si", 0.8333, 0.5, 0.1475], ["Si", 0.0, 0.8333, 0.1475], ["Si", 0.0, 0.3333, 0.1475], ["C", 1.0, 0.5, 0.1597], ["C", 0.1667, 0.8333, 0.1597], ["C", 0.0, 0.0, 0.1597], ["C", 0.1667, 0.3333, 0.1597], ["C", 0.3333, 0.6667, 0.1597], ["C", 0.3333, 0.1667, 0.1597], ["C", 0.5, 0.5, 0.1597], ["C", 0.6667, 0.8333, 0.1597], ["C", 0.5, 1.0, 0.1597], ["C", 0.6667, 0.3333, 0.1597], ["C", 0.8333, 0.6667, 0.1597], ["C", 0.8333, 0.1667, 0.1597], ["Si", 1.0, 0.5, 0.1967], ["Si", 0.1667, 0.8333, 0.1967], ["Si", 0.0, 0.0, 0.1967], ["Si", 0.1667, 0.3333, 0.1967], ["Si", 0.3333, 0.6667, 0.1967], ["Si", 0.3333, 0.1667, 0.1967], ["Si", 0.5, 0.5, 0.1967], ["Si", 0.6667, 0.8333, 0.1967], ["Si", 0.5, 1.0, 0.1967], ["Si", 0.6667, 0.3333, 0.1967], ["Si", 0.8333, 0.6667, 0.1967], ["Si", 0.8333, 0.1667, 0.1967], ["C", 0.1667, 0.6667, 0.209], ["C", 0.3333, 0.0, 0.209], ["C", 0.1667, 0.1667, 0.209], ["C", 0.3333, 0.5, 0.209], ["C", 0.5, 0.8333, 0.209], ["C", 0.5, 0.3333, 0.209], ["C", 0.6667, 0.6667, 0.209], ["C", 0.8333, 0.0, 0.209], ["C", 0.6667, 0.1667, 0.209], ["C", 0.8333, 0.5, 0.209], ["C", 0.0, 0.8333, 0.209], ["C", 0.0, 0.3333, 0.209], ["H", 0.1667, 0.6667, 0.2299], ["H", 0.3333, 0.0, 0.2299], ["H", 0.1667, 0.1667, 0.2299], ["H", 0.3333, 0.5, 0.2299], ["H", 0.5, 0.8333, 0.2299], ["H", 0.5, 0.3333, 0.2299], ["H", 0.6667, 0.6667, 0.2299], ["H", 0.8333, 0.0, 0.2299], ["H", 0.6667, 0.1667, 0.2299], ["H", 0.8333, 0.5, 0.2299], ["H", 0.0, 0.8333, 0.2299], ["H", 0.0, 0.3333, 0.2299], ["O", 0.9982, 0.988, 0.9673], ["O", 0.4494, 0.2303, 0.8435], ["Nb", 0.9048, 0.3045, 0.6512], ["O", 0.871, 0.1962, 0.5674], ["O", 0.1781, 0.5215, 0.6028], ["O", 0.9451, 0.5911, 0.7706], ["O", 0.1746, 0.8592, 0.9688], ["O", 0.7831, 0.9541, 0.9209], ["Nb", 0.1976, 0.9984, 0.9429], ["O", 0.5729, 0.2553, 0.6667], ["O", 0.6873, 0.6137, 0.7488], ["O", 0.6878, 0.3387, 0.9673], ["O", 0.8563, 0.9118, 0.8599], ["O", 0.3108, 0.0892, 0.6922], ["O", 0.4954, 0.8641, 0.9242], ["O", 0.6907, 0.4104, 0.7858], ["O", 0.3246, 0.1402, 0.5671], ["O", 0.3045, 0.6438, 0.9679], ["O", 0.8103, 0.1523, 0.9681], ["O", 0.0201, 0.8919, 0.9245], ["O", 0.5124, 0.9958, 0.9694], ["O", 0.1606, 0.1186, 0.6527], ["O", 0.4827, 0.4807, 0.9672], ["Nb", 0.2044, 0.2892, 0.8951], ["Nb", 0.7313, 0.4816, 0.7473], ["O", 0.8499, 0.8194, 0.6143], ["O", 0.9319, 0.4727, 0.8785], ["O", 0.3636, 0.3611, 0.6762], ["O", 0.9692, 0.3555, 0.9273], ["O", 0.471, 0.6897, 0.6123], ["Nb", 0.9693, 0.844, 0.5898], ["O", 0.2616, 0.5405, 0.6532], ["O", 0.2151, 0.1208, 0.8777], ["Nb", 0.3208, 0.0047, 0.5927], ["O", 0.242, 0.8434, 0.6556], ["O", 0.3594, 0.8512, 0.6083], ["O", 0.0066, 0.1586, 0.8968], ["O", 0.9899, 0.9935, 0.567], ["O", 0.1511, 0.9426, 0.6123], ["Ga", 0.3194, 0.3371, 0.952], ["O", 0.1635, 0.8448, 0.5671], ["O", 0.4943, 0.1398, 0.8844], ["O", 0.4192, 0.3938, 0.8853], ["O", 0.1425, 0.9571, 0.8333], ["O", 0.5849, 0.3343, 0.7256], ["O", 0.3145, 0.8838, 0.869], ["Nb", 0.8428, 0.5988, 0.8948], ["O", 0.3216, 0.1622, 0.9692], ["Nb", 0.8398, 0.8256, 0.9423], ["O", 0.9573, 0.4433, 0.8227], ["O", 0.4759, 0.1491, 0.6105], ["O", 0.8749, 0.6905, 0.8192], ["O", 0.6663, 0.3152, 0.5685], ["O", 0.7582, 0.1478, 0.6603], ["Ga", 0.6601, 0.2164, 0.5978], ["O", 0.8296, 0.6906, 0.9677], ["O", 0.9955, 0.8132, 0.6807], ["O", 0.1937, 0.6533, 0.9184], ["O", 0.7088, 0.5128, 0.8635], ["Nb", 0.2978, 0.0508, 0.8556], ["O", 0.4761, 0.4944, 0.5677], ["O", 0.3237, 0.9787, 0.9219], ["O", 0.1646, 0.3355, 0.9689], ["O", 0.9789, 0.75, 0.8752], ["O", 0.6577, 0.0389, 0.6044], ["Nb", 0.0017, 0.3554, 0.5909], ["O", 0.9951, 0.4943, 0.9677], ["Nb", 0.4522, 0.9543, 0.8962], ["O", 0.1602, 0.3921, 0.8675], ["O", 0.6176, 0.9578, 0.8789], ["Nb", 0.5362, 0.8635, 0.5904], ["Nb", 0.2128, 0.3331, 0.6529], ["O", 0.2612, 0.4324, 0.9225], ["Nb", 0.8168, 0.0187, 0.8824], ["O", 0.6769, 0.3843, 0.9073], ["Ga", 0.9568, 0.8261, 0.8445], ["Nb", 0.8077, 0.3632, 0.9371], ["Nb", 0.866, 0.602, 0.6855], ["Nb", 0.6516, 0.0006, 0.9456], ["O", 0.9947, 0.4893, 0.5668], ["O", 0.2444, 0.1926, 0.9265], ["O", 0.662, 0.8488, 0.5659], ["Nb", 0.8659, 0.5325, 0.8018], ["O", 0.1724, 0.3548, 0.5677], ["O", 0.0315, 0.2731, 0.6246], ["O", 0.6816, 0.1535, 0.9235], ["O", 0.3212, 0.3811, 0.6187], ["O", 0.4961, 0.8293, 0.6598], ["Nb", 0.161, 0.5251, 0.9417], ["Nb", 0.5521, 0.344, 0.8761], ["O", 0.8508, 0.6805, 0.5674], ["O", 0.8825, 0.5539, 0.7195], ["Nb", 0.4903, 0.2977, 0.6905], ["O", 0.0529, 0.3021, 0.6734], ["O", 0.7544, 0.6908, 0.9143], ["Nb", 0.3414, 0.738, 0.6425], ["O", 0.4759, 0.9813, 0.566], ["O", 0.3673, 0.6805, 0.5662], ["O", 0.6741, 0.5265, 0.6839], ["O", 0.8408, 0.3384, 0.6134], ["Nb", 0.3473, 0.5094, 0.5922], ["O", 0.8538, 0.1861, 0.8601], ["Nb", 0.9853, 0.3818, 0.8561], ["O", 0.91, 0.4847, 0.665], ["O", 0.6865, 0.8479, 0.9669], ["O", 0.9069, 0.5639, 0.9267], ["Nb", 0.1759, 0.9676, 0.6678]]}, "definitions": "The barrier for holes is the channel's valence edge less the insulator's, and that for electrons is the insulator's conduction edge less the channel's. By our own rule, the glass's valence edge passes over one filled level for every 20 anions, which in oxides usually puts it 0.2 to 0.7 eV under the highest, and with nitrogen can put it further. Its conduction edge passes over up to as many empty levels that are spread over fewer than ten atoms.", "notes_on_the_results": {"known_limit": "Against 12 measured cases on GaN and SiC, ten of this method's conduction edges were within about 0.8 eV, as often high as low. MgO's was about 3 eV too low, and that of an oxide of Al and Ti 1.5 eV too high. So a change in the barrier for electrons between insulators was no better than predicting none. "}, "run_times": ["r²SCAN and HSE06 on the channel's crystal (8 atoms): 8 s on 16 vCPUs (Intel Xeon).", "melt, quench and vibrations of the glass with PET-MAD, 6 runs (102 atoms): 2,081 to 2,597 s each on 4 vCPUs (AMD EPYC).", "r²SCAN relaxation of the glass in the DFT code, 6 runs (102 atoms): 242 to 1,016 s each on 16 vCPUs (AMD EPYC, Intel Xeon).", "levels of the glass in the DFT code, once with HSE06 and twice with dielectric-dependent PBE0, 6 runs (102 atoms): 358 to 429 s each on 16 vCPUs (AMD EPYC).", "melt and quench of the insulator on the channel with PET-MAD, 10 runs (275 atoms): 618 to 1,947 s each on 16 vCPUs (AMD EPYC, Intel Xeon).", "r²SCAN relaxation of the stack in the DFT code, 10 runs (371 atoms): 246 to 676 s each on 16 vCPUs (AMD EPYC, Intel Xeon)."]}